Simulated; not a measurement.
{"formula": "Na3ScCr2O6", "space_group": "C2/m", "property": "band gap", "method": {"name": "HSE06, without phonons or spin–orbit coupling", "program": "dft", "known_error": "In our tests on 44 magnetic insulators of 3d metals, HSE06 missed the measured gap, mostly an edge of absorption, by 0.7 eV on average, and was usually too wide."}, "notes": ["HSE06's band edges were sought on its k-mesh, at points where the ground state's bands lie at or near their edges, and where its own levels pointed to a narrower gap. So a place that symmetry doesn't fix is usually taken from those bands, and is only rough.", "Excitations within a partly filled d shell can absorb light far below this gap.", "Coordinates of k are in the reciprocal axes of the conventional cell.", "The remaining notes are on the crystal's structure and ground state.", "r²SCAN+U can choose the wrong magnetic order, or give one to a crystal that really has none."], "structure": {"cell": {"a": 5.249, "b": 9.092, "c": 5.628, "beta": 108.1}, "sites": [["Na", "2a", 0, 0, 0], ["Na", "4g", 0, 0.3316, 0], ["Sc", "2d", 0, 0.5, 0.5], ["Cr", "4h", 0, 0.1666, 0.5], ["O", "4i", 0.2231, 0, 0.7024], ["O", "8j", 0.2392, 0.3279, 0.7012]], "relaxed_in": "r²SCAN+U (U = 1 eV on Cr)", "starting_structure": "a calculated one from the Alexandria database"}, "values": {"band_gap_eV": 5.13, "gap_type": "indirect", "valence_top_at": "zone-boundary point k = (0, 1, 0)", "conduction_bottom_at": "near k = (0.71, 0, −0.25)", "least_direct_gap_eV": 5.23, "least_direct_gap_at": "near k = (0.27, 0.76, 0.24)", "sizes_of_the_largest_moments_within_atomic_spheres_μB": {"Cr": 2.49}}, "ground_state": {"method": "r²SCAN+U", "program": "dft", "energy_above_hull_meV_per_atom": 15, "band_gap_eV": 3.62, "magnetic_order": "antiferromagnetic"}, "run_times": {"this_property": ["HSE06 single point with band energies (12 atoms, 36 k-points, bands at 7 k-points, spin-polarised): 33 s on 16 vCPUs (Intel Xeon)."]}}